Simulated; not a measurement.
{"formula": "NdFe12B6", "space_group": "R-3m", "property": "magnetic moments under pressure", "method": {"name": "r²SCAN, from cells of slightly less and more volume with the shape and atoms relaxed, at 0 K", "program": "our DFT code", "known_error": "In our tests of r²SCAN on three strongly magnetic metals, the net moment's fall with pressure was within 12% of the measured one in two of them, but three times too small in YFe₂, and in 29 crystals whose d ln m/d ln V was 1 or more, another meta-GGA found no magnetic order in half, and typically differed by a factor of two in the rest; none of those tests used our PAW files with 4f in the core."}, "notes": ["The remaining notes are on the crystal's structure and ground state.", "Nd is calculated as trivalent, with its 4f electrons held in the core, so their moment and levels are left out. Its PAW file is pslibrary's, regenerated with an added f projector that was set by agreement with VASP.", "r²SCAN puts the magnetic metals Cr, Fe and Co too low in energy beside many of their compounds, so one that has been made can seem unstable, most of all where that element is among its competing phases.", "r²SCAN can give a metal moments that are too large, or that the real one lacks, and can choose the wrong order."], "caution": "Some of these results are doubtful; see the notes after them.", "structure": {"cell": {"a": 9.662, "c": 7.471}, "sites": [["Nd", "3a", 0, 0, 0], ["Fe", "18g", 0.3734, 0, 0.5], ["Fe", "18h", 0.0896, 0.9104, 0.3629], ["B", "18h", 0.153, 0.847, 0.6126]], "relaxed_in": "r²SCAN", "starting_structure": "a calculated one from the Materials Project"}, "values": {"log_moment_slope_with_log_volume": 1.14, "hydrostatic_bulk_modulus_GPa": 167}, "ground_state": {"method": "r²SCAN", "program": "our DFT code", "energy_above_hull_meV_per_atom": 67, "magnetic_order_without_4f_moments": "ferromagnetic"}, "notes_on_the_results": {"notes": ["With 2% less and more volume (steps of 0.02 in ln V), and the shape and atoms relaxed, in the same magnetic order, the pressure changes by +3.45 and −3.22 GPa, which is a bulk modulus of 167 GPa. Each 1% of volume changes a by 0.33% and c by 0.33%.", "The integral of the spin density's size, which is 1.64 μB per atom, changes by −2.37% when squeezed and by +2.17% when stretched, so d ln m/d ln V is 1.14. The net moment changes by −0.645 and +0.589 μB per formula unit.", "Its elastic constants didn't settle whether the structure is mechanically stable, and these results are for it with its symmetry kept."]}, "run_times": {"this_property": ["Our DFT code, r²SCAN relaxation in a fixed cell, 5 runs (19 atoms, 400 k-points, spin-polarised): from 29 s (1 step) to 60 s (4 steps) on 16 vCPUs (AMD EPYC), summing to 3.6 min."]}}